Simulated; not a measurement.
{"formula": "FeAl5", "space_group": "Pmma", "property": "relaxed structure and formation energy", "method": {"name": "r²SCAN", "program": "dft", "known_error": "On magnetic metals in our tests, it missed measured formation enthalpies by 0.08 eV per atom and volumes by 2% on average. Its competing phases and elements may have used one too. Put on one zero, their energies agreed within 0.13 meV per atom in nine of ten, but about one magnetic run in fifty ended in another state."}, "notes": ["A learned potential took the relaxation's first steps, and DFT finished it. No distortion of lower symmetry was looked for, except any that an order of spins or orbitals brings, so the crystal may be unstable against one.", "The hull is built from a list of measured and predicted phases of these elements, in the same method. Most of those were relaxed by a learned potential and then loosely by DFT, which in a few left the potential's cell as it was.", "In our tests the cohesive energies of 22 transition metals missed by 0.4 eV per atom on average, and a compound carries its elements' errors in proportion.", "The states at the Fermi level are averaged over about 0.1 eV.", "A label such as Al1 counts that element's sites, in the structure's order.", "The formation energy is relative to ferromagnetic bcc Fe and fcc Al.", "r²SCAN puts the magnetic metals Cr, Fe and Co too low in energy beside many of their compounds, so one that has been made can seem unstable, most of all where that element is among its competing phases. In our tests, the formation energies of CoSb, Co₂P, Zr₂Co, HfCo₂, FeGe, FeSi and Cr₃Si lay about 0.1 to 0.2 eV per atom above measured ones, but those of Pt's alloys with Cr or Fe (CrPt₃, FePt, FePt₃ and Fe₃Pt) lay about as far below.", "r²SCAN can give a metal moments that are too large, or that the real one lacks, and can choose the wrong order."], "structure": {"cell": {"a": 8.212, "b": 3.192, "c": 6.895}, "sites": [["Fe", "2e", 0.25, 0, 0.1886], ["Al", "2a", 0, 0, 0], ["Al", "2e", 0.25, 0, 0.5506], ["Al", "2f", 0.25, 0.5, 0.9035], ["Al", "4j", 0.0465, 0.5, 0.3143]], "relaxed_in": "r²SCAN", "before_relaxation": {"source": "a calculated one from the Alexandria database", "space_group": "Pmma", "cell": {"a": 8.322, "b": 3.128, "c": 6.987}, "sites": [["Fe", "2e", 0.25, 0, 0.1874], ["Al", "2a", 0, 0, 0], ["Al", "2e", 0.25, 0, 0.5479], ["Al", "2f", 0.25, 0.5, 0.8959], ["Al", "4j", 0.0438, 0.5, 0.3163]]}}, "values": {"formation_energy_eV_per_atom": -0.072, "energy_above_hull_meV_per_atom": 84, "cohesive_energy_eV_per_atom": 3.84, "band_gap_eV": 0.0, "states_at_fermi_level_per_eV_per_atom": 0.31, "unenhanced_sommerfeld_coefficient_mJ_per_K2_per_mol_of_atoms": 0.74, "density_g_per_cm3": 3.51, "volume_Å3_per_atom": 15.06, "magnetic_order": "antiferromagnetic", "kind_of_order_is_decided_in_this_method": true, "net_moment_μB_per_formula_unit": 0.0, "dimensions_of_bonding": 3, "is_polar": false, "nearest_neighbours_Å": {"Fe–Al": 2.43}, "neighbours": {"Fe": "9 Al at 2.43 to 2.53 Å", "Al1": "2 Fe at 2.43 Å (180° apart) and 8 Al (4 at 2.68 and 4 at 2.72 Å)", "Al2": "1 Fe at 2.50 Å and 12 Al at 2.83 to 3.19 Å", "Al3": "2 Fe at 2.53 Å and 10 Al at 2.68 to 3.19 Å", "Al4": "2 Fe at 2.47 Å and 10 Al at 2.67 to 3.19 Å"}, "shortest_distances_of_other_pairs_Å": {"Fe–Fe": 3.19}, "lowest_mixture_of_other_formulas": [{"formula": "Fe4Al13", "space_group": "C2/m", "share_of_atoms": 0.708, "formation_energy_eV_per_atom": -0.221, "structure_is_from": "the Materials Project"}, {"formula": "Al", "share_of_atoms": 0.292}], "energy_above_that_mixture_meV_per_atom": 84}, "notes_on_the_results": {"notes": ["Another structure of this formula, one from Alexandria in space group I4/mcm, lies 31 meV per atom below the crystal. That structure has a formation energy of −0.103 eV per atom and 15.6 Å³ per atom, and is listed with 12 atoms in its primitive cell. On its own mesh of k-points, that structure's gap is zero in r²SCAN."]}, "run_times": {"relaxation_and_ground_state": ["The learned potential PET-OMat, first guess at the structure, which DFT may not use (12 atoms): 11 s on 4 vCPUs (AMD EPYC).", "r²SCAN single point, 2 runs (12 atoms): 10 s (264 k-points, light settings) and 11 s (60 k-points, spin-polarised) on 4 vCPUs (AMD EPYC).", "r²SCAN single point, 30 runs: from 7 s (12 atoms, 216 k-points, spin-polarised, light settings) to 35 s (24 atoms, 320 k-points, spin-polarised) on 16 vCPUs (AMD EPYC), summing to 6.7 min.", "r²SCAN relaxation, 10 runs: from 8 s (12 atoms, 216 k-points, 6 steps) to 40 s (24 atoms, 320 k-points, spin-polarised, 6 steps) on 16 vCPUs, summing to 3.8 min.", "r²SCAN single point with band energies (12 atoms, 480 k-points, bands at 232 k-points, spin-polarised): 32 s on 16 vCPUs (AMD EPYC).", "Together these used 3.0 vCPU-hours."]}}